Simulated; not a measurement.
{"formula": "FeRu2Ir", "space_group": "Pnma", "property": "Mössbauer parameters", "of": {"nucleus": "99Ru"}, "method": {"name": "r²SCAN", "program": "dft", "known_error": "In our tests its isomer shifts missed 11 measured ones by 0.06 mm/s on average, of a range of 1.9."}, "notes": ["The parameters are for atoms at rest. Velocities are for the γ ray of 89.4 keV. The coupling is eQVzz, for the excited level's tabulated quadrupole moment Q of +231 mb (Stone, IAEA, INDC(NDS)-0833, 2021). A site's number counts its element's sites in the structure's order.", "The hyperfine field rests on the calculated magnetic order, leaves out its orbital and dipolar parts, which can be as large, and isn't given as a value. In our tests on two oxides, with parallel spins, it was 0.9 and 2.9 times the measured one.", "The isomer shift is against Ru metal, from the density at the nucleus by a straight line that is fitted to the measured shifts of 11 sites. Four of those are complex ions, which we calculated in salts of our own choice. We haven't compared this nucleus's calculated couplings with measured ones.", "Spin–orbit coupling is left out, which can move the gradients at and beside Ir. In our tests it moved some heavy elements' by next to nothing, and Bi's in Bi₂Se₃ by over half.", "The gradients are those of the magnetic state, whose order, uneven filling of the orbitals or slight distortion can give a site a gradient or an asymmetry that the structure's symmetry forbids.", "Where the asymmetry is near 1, the signs and Vzz's axis say little.", "The remaining notes are on the crystal's structure and ground state.", "r²SCAN puts the magnetic metals Cr, Fe and Co too low in energy beside many of their compounds, so one that has been made can seem unstable, most of all where that element is among its competing phases.", "r²SCAN can give a metal moments that are too large, or that the real one lacks, and can choose the wrong order."], "structure": {"cell": {"a": 4.666, "b": 4.277, "c": 10.66}, "sites": [["Fe", "4c", 0.0834, 0.25, 0.0635], ["Ru", "4c", 0.0897, 0.25, 0.8185], ["Ru", "4c", 0.0966, 0.25, 0.5607], ["Ir", "4c", 0.0761, 0.25, 0.3123]], "relaxed_in": "r²SCAN", "starting_structure": "a calculated one from the Alexandria database"}, "values": {"sites": {"Ru1": {"isomer_shift_mm_per_s": -0.07, "quadrupole_coupling_mm_per_s": -0.04, "Vzz_1e21_V_per_m2": -0.55, "asymmetry": 0.6, "Vzz_axis": "along b", "contact_hyperfine_field_T": null}, "Ru2": {"isomer_shift_mm_per_s": -0.04, "quadrupole_coupling_mm_per_s": -0.07, "Vzz_1e21_V_per_m2": -0.88, "asymmetry": 0.95, "Vzz_axis": "along b", "contact_hyperfine_field_T": null}}, "mean_isomer_shift_mm_per_s": -0.06}, "ground_state": {"method": "r²SCAN", "program": "dft", "energy_above_hull_meV_per_atom": 118, "magnetic_order": "antiferromagnetic"}, "notes_on_the_results": {"notes": ["At Ru1 the calculation gives a contact hyperfine field of size 5.3 T.", "At Ru2 the calculation gives a contact hyperfine field of size 1.4 T.", "By Löwdin's projections, Ru1's d orbitals hold 7.29 electrons, and dxy + dx²−y² − (dxz + dyz)/2 − dz² is +0.05, with z along the axis of Vzz; Ru2's d orbitals hold 7.28 electrons, and dxy + dx²−y² − (dxz + dyz)/2 − dz² is +0.02, with z along the axis of Vzz. These counts move charge from anions to cations, so they compare only between sites with like neighbours, and to about 0.03 electron. A positive imbalance makes Vzz more positive, but uneven p orbitals, which aren't counted, often outweigh it."]}, "run_times": {"this_property": ["r²SCAN single point with electric field gradients, 2 runs (16 atoms, spin-polarised): 65 s (432 k-points) and 5.8 min (880 k-points) on 16 vCPUs.", "r²SCAN single point (16 atoms, 480 k-points, spin-polarised): 3.4 min on 16 vCPUs (Intel Xeon).", "Together these used 2.7 vCPU-hours."]}}